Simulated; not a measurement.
{"formula": "SrRuRhGe2", "space_group": "I-4m2", "property": "orbital make-up of the electronic states", "method": {"name": "r²SCAN, with Löwdin's projections of the states", "program": "our DFT code", "known_error": "In our tests on 61 crystals, our DFT code and VASP agreed within 0.05 eV on a centre and 1 point on a share nine times in ten, but another choice of orbitals often changes a share by 10 to 60% of itself, and typically moves a centre by 0.1 eV, or by 0.3 for an early metal's d and 0.7 for a metal's p."}, "notes": ["Our DFT code projects the states on free atoms' orbitals, made orthogonal by Löwdin's method, and our own script averages over energy, so counts and shares are approximate.", "A shell's centre is the mean energy of the middle 80% of its filled states, over all its element's atoms, and its marks are the means around their 10% and 90% points. Its count includes its share of the bonds, so a formally empty shell has one too.", "Energies are from the Fermi level, and states are counted down to −12 eV, or −17 for Ge 4s and Ge 4p. A shell may have gaps between its marks, so its centre is a mean and needn't be a level. Weight in a distant band can pull a mark far out, and the centre too.", "Densities of states are of both spins, and are converged to about 5%, except beside narrow peaks and in dips. Those at the Fermi level are averaged over about 0.1 eV, so beside a steep edge they take in its tail.", "The rest of the states lies in shells that aren't named, such as most elements' outer s, or in no orbital, as between the atoms. Most metals' empty p shells aren't projected on, so their neighbours' counts and shares take in part of that weight.", "The empty d shell of Sr is projected on for the shares, and not for the counts.", "The d shell of Sr is wide enough to take in part of the neighbours' states, so its weight at the Fermi level can be too high."], "structure": {"cell": {"a": 4.256, "c": 10.57}, "sites": [["Sr", "2a", 0, 0, 0], ["Ru", "2c", 0, 0.5, 0.25], ["Rh", "2d", 0, 0.5, 0.75], ["Ge", "4e", 0, 0, 0.3621]], "relaxed_in": "r²SCAN", "starting_structure": "a calculated one from the Open Quantum Materials Database"}, "values": {"filled_shells": {"Ru 4d": {"electrons_per_atom": 7.6, "centre_eV": -2.19, "lower_mark_eV": -4.6, "upper_mark_eV": -0.7}, "Rh 4d": {"electrons_per_atom": 8.5, "centre_eV": -2.73, "lower_mark_eV": -4.6, "upper_mark_eV": -1.2}, "Ge 4s": {"electrons_per_atom": 1.5, "centre_eV": -9.0, "lower_mark_eV": -10.0, "upper_mark_eV": -4.6}, "Ge 4p": {"electrons_per_atom": 2.9, "centre_eV": -3.25, "lower_mark_eV": -5.1, "upper_mark_eV": -1.0}}, "states_at_the_fermi_level_per_eV_per_atom": 0.42, "mean_states_per_eV_per_atom_in_ranges_from_the_fermi_level": {"−1.5 to 0 eV": 0.72, "−0.3 to 0 eV": 0.54, "0 to 0.3 eV": 0.32, "0 to 1.5 eV": 0.44}, "shares_at_the_fermi_level_percent": {"Ru 4d": 35, "Ge 4p": 25, "Sr 4d": 15, "Rh 4d": 14, "Ge 4s": 5, "the rest": 7}, "states_at_the_fermi_level_per_eV_per_atom_of_its_element": {"Sr 4d": 0.32, "Ru 4d": 0.73, "Rh 4d": 0.29, "Ge 4s": 0.049, "Ge 4p": 0.26}}, "ground_state": {"method": "r²SCAN", "program": "our DFT code", "energy_above_hull_meV_per_atom": 0, "magnetic_order": "none"}, "notes_on_the_results": {"notes": ["Within 1.5 eV of the Fermi level the density of states, per eV and atom and averaged over about 0.1 eV, is highest (1.27) at −1.05 eV. Within 1.5 eV of the Fermi level it is lowest (0.26) at +0.50 eV."]}, "run_times": {"this_property": ["Our DFT code, r²SCAN single point with density of states, 2 runs (5 atoms, 9×9×9 k-mesh, 17×17×17 k-mesh for the density of states): 59 to 62 s each on 4 vCPUs (AMD EPYC).", "Of these, the runs added for the analysis of the shells (methods run: r²SCAN) used 3.9 vCPU-minutes.", "Of these, the runs added for the analysis of the Fermi level (methods run: r²SCAN) used 4.1 vCPU-minutes.", "A calculation may also rest on runs that weren't added for it."]}}